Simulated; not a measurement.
{"formula": "MnGeO3", "space_group": "Pbca", "property": "relaxed structure and ground state", "method": {"name": "RPBE", "program": "dft", "in_general": "The crystal is relaxed with density functional theory in a plane-wave PAW code, using RPBE, a GGA functional, with spin. DFT starts from a learned potential's guess (PET-MAD or PET-OMat) where that lies near the starting structure, and from the starting structure too where the guess goes far. A few collinear magnetic orders are tried wherever a moment survives, and the relaxation keeps the starting symmetry unless such an order lowers it. All this is at 0 K, for perfectly ordered crystals, without zero-point energy, spin–orbit coupling, a Hubbard U or long-range dispersion forces."}, "values": {"volume_Å3_per_atom": 13.4, "density_g_per_cm3": 4.35, "formation_energy_eV_per_atom": -1.442, "band_gap_eV": 0.65, "least_direct_gap_eV": 0.67, "magnetic_order": "antiferromagnetic", "net_spin_moment_μB_per_formula_unit": 0.0, "largest_atomic_spin_moment_μB": 4.13}, "structure": {"cell": {"a": 5.624, "b": 19.757, "c": 9.644}, "sites": [["Mn", "8c", 0.112, 0.1234, 0.1422], ["Mn", "8c", 0.1173, 0.1249, 0.4991], ["Ge", "8c", 0.079, 0.7275, 0.6611], ["Ge", "8c", 0.2124, 0.0257, 0.835], ["O", "8c", 0.0667, 0.6824, 0.1631], ["O", "8c", 0.0817, 0.6874, 0.4974], ["O", "8c", 0.0941, 0.5521, 0.6935], ["O", "8c", 0.1893, 0.5691, 0.9843], ["O", "8c", 0.1376, 0.1936, 0.7204], ["O", "8c", 0.2129, 0.565, 0.3389]], "relaxed_in": "RPBE", "starting_structure": "a calculated one from the Materials Project", "before_relaxation": {"space_group": "Pbca", "cell": {"a": 5.474, "b": 19.251, "c": 9.21}, "sites": [["Mn", "8c", 0.1404, 0.1235, 0.1537], ["Mn", "8c", 0.1486, 0.1225, 0.5171], ["Ge", "8c", 0.0368, 0.7293, 0.6567], ["Ge", "8c", 0.1989, 0.0273, 0.8374], ["O", "8c", 0.0247, 0.6803, 0.16], ["O", "8c", 0.0458, 0.6894, 0.4887], ["O", "8c", 0.1146, 0.555, 0.6852], ["O", "8c", 0.1773, 0.5692, 0.9854], ["O", "8c", 0.1793, 0.1936, 0.7212], ["O", "8c", 0.1948, 0.5635, 0.3398]]}}, "notes_on_the_results": {"notes": ["Relaxed MnGeO₃: space group Pbca, 80 atoms in the primitive cell, 13.40 Å³ per atom, 4.35 g/cm³", "Neighbours: Mn1 has 6 O at 2.14 to 2.43 Å [MnO₆ octahedron, uneven bonds, angles 78 to 103°]. Mn2 has 6 O (4 at 2.05 to 2.19, 1 at 2.53 and 1 at 2.87 Å). Ge1 and Ge2 have 4 O at 1.76 to 1.82 Å [GeO₄ tetrahedron, angles 96 to 118°]. O1 and O6 have 1 Ge at 1.78 to 1.79 Å and 3 Mn at 2.16 to 2.43 Å. O2 and O4 have 1 Ge at 1.76 to 1.77 Å and 2 Mn at 2.05 to 2.17 Å. O3 has 2 Ge at 1.82 Å (127° apart) and 1 Mn at 2.87 Å. O5 has 2 Ge at 1.80 and 1.82 Å (131° apart) and 1 Mn at 2.53 Å. The shortest Mn–Ge distance is 3.08 Å, Mn–Mn 3.10 Å and Ge–Ge 3.26 Å.", "Formation energy: −1.442 eV per atom, from α-Mn (space group I-43m, taken as ferrimagnetic, unlike the real metal), Ge (space group Fd-3m) and O₂ molecules.", "Magnetism: antiferromagnetic, with no net moment. Spins are opposed in all of the Mn1–Mn2 pairs at 3.10 Å and in all at 3.15 Å. The moments within atomic spheres, whose radii are about 0.4 of each atom's shortest bond and so grow with it, are Mn1 ±4.13, Mn2 ±4.00 μB.", "This is the lowest state found from 83 collinear starts. On the structure relaxed from parallel spins, rougher runs with fewer k-points give the states these energies in meV per Mn, by the share of pairs that are opposed: this order (all of Mn1–Mn2 at 3.17 Å, all at 3.45 Å, all of Mn2–Mn2 at 5.10 Å and none of Mn1–Mn2 at 5.15 Å), −26; all of Mn1–Mn2 at 3.17 Å, all at 3.45 Å, all of Mn2–Mn2 at 5.10 Å and all of Mn1–Mn2 at 5.15 Å, −26; all of Mn1–Mn2 at 3.17 Å, all at 3.45 Å, half of Mn2–Mn2 at 5.10 Å and half of Mn1–Mn2 at 5.15 Å, −26; parallel, 0. With each relaxed and with the full k-points, this state lies 30 meV per Mn below parallel spins. The list leaves out further states, from −26 up.", "Band gap (RPBE): 0.65 eV, indirect, from the zone-boundary point k = (0, 0.5, 0.5) to Γ. The least direct gap is 0.67 eV, at Γ. Here k is in the reciprocal axes of the conventional cell."]}, "run_times": {"this_calculation": ["The learned potential PET-OMat, first guess at the structure, which DFT may not use (80 atoms): 13 s on 4 vCPUs (AMD EPYC).", "RPBE single point, 91 runs (spin-polarised): from 15 s (80 atoms, 12 k-points, light settings) to 13 min (80 atoms, 40 k-points) on 16 vCPUs, summing to 79 min.", "RPBE relaxation, 4 runs (80 atoms, 24 k-points, spin-polarised): from 78 s (7 steps) to 8.0 min (6 steps) on 16 vCPUs, summing to 13 min.", "RPBE single point with band energies, 2 runs (80 atoms, 48 k-points, spin-polarised): 1.8 min (bands at 9 k-points) and 6.0 min (bands at 45 k-points) on 16 vCPUs (AMD EPYC).", "Together these used 27 vCPU-hours."]}}